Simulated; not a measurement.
{"formula": "Zr2Si", "space_group": "I4/mcm", "property": "dilute substitutional solute", "of": {"solute": "B", "on_the_site_of": "Si"}, "method": {"name": "r²SCAN supercell, relaxed in a fixed cell and corrected for its strain", "program": "dft", "known_error": "In pure non-magnetic metals, plain r²SCAN missed 22 measured heats of solution by 0.13 eV on average and up to 0.5, 32 changes of volume by 0.6 Å³ and up to 3.8, with transition metals' the worst, and 18 bindings with a vacancy by 0.07 eV and up to 0.2, and all three heats at saturation were 0.3 to 0.7 eV too high; no compound was checked."}, "notes": ["One atom of B took the place of one of Si in a supercell of 48 atoms that repeats every 10.6 Å, and the atoms were relaxed in the fixed cell."], "values": {"replaces": "Si", "heat_of_solution_from_its_element_eV": -0.66, "chemical_potential_of_the_replaced_atom_for_that_heat_from_its_element_eV": -2.48, "heat_of_solution_at_saturation_eV": 0.94, "change_of_volume_Å3_per_solute_atom": -7.9, "strongest_binding_with_a_neighbouring_vacancy_that_is_not_rare_at_that_chemical_potential_eV": 0.27, "that_vacancy_is_of": "Si"}, "structure": {"cell": {"a": 6.628, "c": 5.298}, "sites": [["Zr", "8h", 0.1575, 0.6575, 0], ["Si", "4a", 0, 0, 0.25]], "relaxed_in": "r²SCAN", "starting_structure": "a measured one from the Crystallography Open Database"}, "ground_state": {"method": "r²SCAN", "program": "dft", "energy_above_hull_meV_per_atom": 0, "magnetic_order": "none"}, "notes_on_the_results": {"notes": ["Its heat of solution on Si is −0.66 eV, counted from α-rhombohedral B (space group R-3m), so dissolving it gives off heat. That is for the growth of the host that favours the solute most, with a chemical potential, counted from the element at 0 K, of −2.48 eV for Si, in equilibrium with elemental Zr. At saturation the heat on Si is 0.94 eV, with chemical potentials, counted from the elements at 0 K, of −1.59 eV for B and −2.48 eV for Si, in equilibrium with elemental Zr and solid ZrB₂ from the Materials Project. The higher the heat at saturation, the less dissolves there. The other elements' sites weren't calculated, and may be cheaper.", "Relaxing moves the nearest atoms: 2 Si by 0.01 Å inwards; 8 Zr by 0.07 Å inwards. The B stays on the site, and as nearest neighbours has 2 Si at 2.64 Å and 8 Zr at 2.76 Å. By the cell's stress and the host's bulk modulus, each atom of B would shrink the crystal by 7.9 Å³, or 41% of a mean atom's volume. For the fixed cell's strain, 0.02 eV has been taken off its energy there. This state has no moments, and no run started with one on the solute.", "Its binding energy with a vacancy of Si at 2.65 Å is 0.27 eV, so they attract. There the B, which is on Si, moves 0.24 Å away from the empty site. With other neighbours it is 0.04 eV for Zr at 2.83 Å. Each is counted from the solute and the vacancy in cells of their own, with every cell corrected for its strain. A lone vacancy takes 1.15 eV on Si and 4.51 eV on Zr, in the growth for which the heat of solution is given. A kind that takes over 0.3 eV more than the cheapest is rare, and its binding doesn't count.", "No site between the atoms was calculated, and B usually prefers one in a metal. Each cell was relaxed again after the B, or a lone vacancy's neighbour, had been pushed 0.3 Å off its place, so that no symmetry could hold it. That gained no more than 0.02 eV. A lower form may still have been missed. Zero-point motion and the entropy of vibrations are left out."]}, "run_times": {"this_property": ["Choice of a supercell: 3 s on 16 vCPUs (AMD EPYC).", "r²SCAN single point, 3 runs (6 atoms, 1,536 k-points): 14 to 15 s each on 4 vCPUs (AMD EPYC), summing to 43 s.", "r²SCAN single point, 10 runs: from 36 s (47 atoms, 3×3×3 k-mesh, spin-polarised) to 10 min (47 atoms, 192 k-points, spin-polarised) on 16 vCPUs (AMD EPYC), summing to 23 min.", "r²SCAN relaxation in a fixed cell, 17 runs (3×3×3 k-mesh): from 19 s (48 atoms, 4 steps) to 3.3 min (47 atoms, spin-polarised, 5 steps) on 16 vCPUs (AMD EPYC), summing to 20 min.", "Together these used 11 vCPU-hours.", "Its runs, timed or not, include those on the perfect crystal, but not any shared ones behind its elements' energies and its competing phases."]}}